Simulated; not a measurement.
{"formula": "TiNi9Zn2", "space_group": "P4/mmm", "property": "plasma frequency and Fermi velocity", "method": {"name": "r²SCAN", "program": "The DFT code and BoltzTraP2 26.3.1", "known_error": "In our tests on 28 metals, its plasma frequencies missed the measured ones by 13% in the median and were mostly too high, most of all in the magnets Fe and FeSn, at 1.7 and 2.6 times the measured."}, "notes": ["BoltzTraP2 interpolated the bands from 355 irreducible k-points. The sums over the Fermi surface are at 300 K, without spin–orbit coupling. The plasma frequency is Drude's, unscreened. All electrons are taken to have one mean free path λ, which isn't calculated. Correlations that make electrons heavier are left out.", "These are the figures of the magnetic order that is given, and can change much with that order.", "The remaining notes are on the crystal's structure and ground state.", "r²SCAN can give a metal moments that are too large, or that the real one lacks, and can choose the wrong order."], "caution": "The crystal's structure or ground state is in some doubt; see the notes after the results.", "structure": {"cell": {"a": 3.551, "c": 10.6}, "sites": [["Ti", "1a", 0, 0, 0], ["Ni", "1c", 0.5, 0.5, 0], ["Ni", "2e", 0, 0.5, 0.5], ["Ni", "2h", 0.5, 0.5, 0.3337], ["Ni", "4i", 0, 0.5, 0.1685], ["Zn", "2g", 0, 0, 0.3357]], "relaxed_in": "r²SCAN", "starting_structure": "a calculated one from the Alexandria database"}, "values": {"plasma_frequency_eV": 3.48, "rms_fermi_velocity_1e5_m_per_s": 2.96, "resistivity_times_mean_free_path_1e-16_ohm_m2": 13.9, "lowest_plasma_frequency_eV": 2.42, "highest_plasma_frequency_eV": 3.9, "resistivity_times_mean_free_path_along_best_axis_1e-16_ohm_m2": 10.8, "resistivity_times_mean_free_path_along_worst_axis_1e-16_ohm_m2": 32.9, "spin_polarisation_of_current_percent": 9}, "ground_state": {"method": "r²SCAN", "program": "dft", "energy_above_hull_meV_per_atom": 6, "magnetic_order": "ferromagnetic", "kind_of_order_is_decided_in_this_method": false}, "notes_on_the_results": {"notes": ["The plasma frequency is 3.90 eV in the ab plane and 2.42 along c, with a root mean square of 3.48.", "The resistivity times λ is 10.8 × 10⁻¹⁶ Ω m² in the ab plane and 32.9 along c, with a harmonic mean of 13.9.", "The mean plasma frequency is 2.57 eV for the majority spin and 2.34 eV for the minority spin, which add in squares. In these sums the two spins have 0.12 and 0.47 states per eV and atom, with root-mean-square velocities of 4.88 and 2.23 × 10⁵ m/s. With one relaxation time, the current's spin polarisation is 9%, in favour of the majority spin.", "The remaining notes are on the crystal's structure and ground state.", "The magnetic order is undecided, since the lowest states are too close to rank with confidence."]}, "run_times": {"this_property": ["r²SCAN single point with band energies, 5 runs (12 atoms, 784 k-points, spin-polarised): from 20 s (bands at 60 k-points) to 43 s (bands at 320 k-points) on 16 vCPUs (AMD EPYC), summing to 2.6 min.", "BoltzTraP2, band interpolation and Boltzmann transport, 3 runs (12 atoms, 23 bands): from 10 s (60 irreducible k-points) to 11 s (355 irreducible k-points) on 4 vCPUs (AMD EPYC), summing to 32 s.", "Together these used 45 vCPU-minutes."]}}